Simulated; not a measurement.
{"title": "H* + H* → H₂(g), with one atom from each of two neighbouring top atoms that aren't dimerised (SiH–H and SiH–H) on H-covered Si(001)-2×1", "sort": "recombinative desorption", "process": "epitaxy on Si from the vapour, or its doping, pretreatment or contamination", "equation": "H* + H* → H₂(g)", "surface": "H-covered Si(001)-2×1: rows of dimers, of which one in eight is opened into two units like those of the dihydride. Each dangling bond bears H. The site is two neighbouring top atoms that aren't dimerised (Si and Si), which each bear H. Each also has an outer H. In this step one atom leaves each of the two, so that they can dimerise. Both can instead leave one of them, which for H₂ on Si has a far lower barrier, so this needn't be the face's own. In the equation, * marks a group on the surface.", "series": [{"series": "recombinative desorption, as the site changes (reaction: H* + H* → H₂(g); crystal: Si; face: (001)-2×1; cover of the other sites: H)", "what_changes": "the site", "here": "with one atom from each of two neighbouring top atoms that aren't dimerised (SiH–H and SiH–H)"}, {"series": "recombinative desorption, as the reaction changes (crystal: Si; face: (001)-2×1; cover of the other sites: H; site: two neighbouring top atoms that aren't dimerised)", "what_changes": "the reaction", "here": "H* + H* → H₂(g), with one atom from each of two neighbouring top atoms that aren't dimerised (SiH–H and SiH–H)"}, {"series": "recombinative desorption, as the crystal changes (reaction: H* + H* → H₂(g); face: (001)-2×1; cover of the other sites: H; site: two neighbouring top atoms that aren't dimerised)", "what_changes": "the crystal", "here": "Si, with one atom from each of two neighbouring top atoms that aren't dimerised (SiH–H and SiH–H)"}, {"series": "recombinative desorption, as the site's atoms change (reaction: H* + H* → H₂(g); crystal: Si; face: (001)-2×1; cover of the other sites: H; site: two neighbouring top atoms that aren't dimerised)", "what_changes": "the site's atoms", "here": "with one atom from each of two neighbouring top atoms that aren't dimerised (SiH–H and SiH–H)"}, {"series": "recombinative desorption, as the strain changes (reaction: H* + H* → H₂(g); crystal: Si; face: (001)-2×1; cover of the other sites: H; with one atom from each of two neighbouring top atoms that aren't dimerised (SiH–H and SiH–H))", "what_changes": "the strain", "here": "none"}, {"series": "recombinative desorption, as the top layers change (reaction: H* + H* → H₂(g); crystal: Si; face: (001)-2×1; cover of the other sites: H; site: two neighbouring top atoms that aren't dimerised)", "what_changes": "the top layers", "here": "the crystal's own, with one atom from each of two neighbouring top atoms that aren't dimerised (SiH–H and SiH–H)"}], "method": {"slab": "The slab has 7 atomic layers, and was built at the bulk's r²SCAN+rVV10 lattice constants. Its lowest two layers are held, as is the underside's ending of H. The top's reconstruction and cover were chosen, and weren't tested against others. For this record DFT relaxed all but the 64 held atoms of the slab's 162 (Si₁₁₂H₅₀), in a periodic cell of 15.37 by 15.37 Å at 90° (2.36 nm²) that is 25 Å high.", "dft": "Plane-wave PAW DFT in our DFT code, with a cutoff of 510 eV (around which the plane waves fade out), the single k-point (0.25, 0.25), Gaussian smearing of 0.02 eV and a dipole correction. Each gas is one molecule in a box, at the same cutoff. Structures were converged on r²SCAN+rVV10's own forces, to 0.03 eV/Å unless a doubt says otherwise, by our optimiser, in which a learned potential only chooses the next point. Each energy is then a single point with a search for lower electronic states, magnetic ones included. The values in HSE06-D3(BJ), rev-vdW-DF2, RPBE and ωB97M-V are such single points on r²SCAN+rVV10's structures, and not those methods' own minima or saddles. RPBE has no dispersion term, so can put a state that dispersion binds, as it does a large adsorbed molecule, far too high.", "search": "Paths were searched with the potential PET-MAD (PET-MAD-S 1.6, learned from r²SCAN without spin), with D3(BJ) added. From 1 choice of reacting atoms it relaxed 95 poses with the bonds half made, tried to climb from 2 of them to saddles, and drove the bonds from 10 other starts, and found 10 paths, repeats included. 3 of the lowest paths were then tried in DFT. The record gives one that runs downhill from the gas if there is one, and otherwise the lowest, preferring those without side reactions. Each saddle has a negative curvature in DFT, and was followed down on both sides. A lower path, or another reaction altogether, may exist.", "clusters": "A value “on a cluster” is the slab's in ωB97M-V, plus the named method's less ωB97M-V's on H16Si9, which is cut from each structure around the reacting atoms, with H on its 12 cut bonds. A gas is its own cluster. Those runs are our DFT code's, all-electron and scalar-relativistic, with the functionals in x2c-TZVPPall with added diffuse functions, and with no counterpoise correction. CCSD(T) is on restricted Hartree–Fock orbitals, with a frozen core and frozen natural orbitals, in x2c-TZVPPall, and MP2 adds the step to x2c-QZVPPall with diffuse functions, without extrapolating. Whatever the cluster leaves out, such as most of a molecule's binding by dispersion, stays the hybrid's. As a test of the cut, the change from r²SCAN+rVV10 to ωB97M-V in the barrier differs by 0.05 eV between cluster and slab, or 2% of that value.", "zero_point_terms": "They are harmonic, from the vibrations of 10 atoms at and around the reacting bonds, with all the others held. Each is for r²SCAN+rVV10's own states, and needn't suit a method whose value is between others."}, "known_errors": ["This sort of step missed our check against measurements. Against 6 measured barriers to the desorption of H₂ from Si, Ge and diamond, and of HCl and HBr from Ge, with zero-point terms added and the lowest of our mechanisms for each, r²SCAN+rVV10 was off by 0.33 eV on average (15% of their mean size), and too high in 4. On the same structures the error was 0.34 eV (15%) in HSE06-D3(BJ), 0.43 eV (19%) in rev-vdW-DF2, 0.49 eV (21%) in RPBE. Of 8 differences over 0.3 eV between those cases, r²SCAN+rVV10 had the right sign in 8, and was off by 0.63 eV (39%) on average. Most of the references rest on desorption peaks with an assumed prefactor, and are uncertain by about 15%. The largest misses, on diamond, are each for one mechanism. ", "In 94 random steps of this kind, a second search with two to four times the tries found a path more than 0.1 eV lower, or one with no barrier, in 6, where barriers averaged 1.0 eV. Six slower ones hadn't ended, and neither search can find a mechanism that wasn't among its routes.", "On our structures, mostly of non-metals, VASP's single points repeated 133 of r²SCAN+rVV10's barriers to 0.008 eV on average (1% of their mean size), and 159 reaction energies to 0.012 eV (1%). A finer k-mesh moved such values by under 0.01 eV on average (under 1%), and by 0.17 eV at most.", "Energies are electronic ones, extrapolated to no smearing, with no zero-point, thermal or entropy terms and no spin–orbit coupling. They hold for this slab and coverage, and the slab's size wasn't varied for this case."], "reacting_bonds": {"site_and_mechanism": "the two groups join and leave", "bonds_to_form": ["H161–H162"], "bonds_to_break": ["Si11–H161", "Si12–H162"], "pairs_that_the_search_drew_together": ["Si11–Si12"]}, "outcome": "One saddle was found on the path.", "values": [{"quantity": "barrier", "definition": "The energy of the saddle less that of the surface before the step.", "eV": {"r²SCAN+rVV10": 2.71, "CCSD(T) on a cluster": 3.02, "HSE06-D3(BJ)": 2.65, "rev-vdW-DF2": 2.59, "RPBE": 2.55, "ωB97M-V": 2.99}, "agreement": "The slab's 4 methods with dispersion span 0.40 eV, or 15% of r²SCAN+rVV10's value.", "zero_point_term_to_add_eV": {"r²SCAN+rVV10": -0.1}}, {"quantity": "reverse barrier", "definition": "The energy of the saddle less that of the path's end.", "eV": {"r²SCAN+rVV10": 2.54, "CCSD(T) on a cluster": 2.8, "HSE06-D3(BJ)": 2.48, "rev-vdW-DF2": 2.47, "RPBE": 2.61, "ωB97M-V": 2.71}, "agreement": "The slab's 4 methods with dispersion span 0.24 eV, or 9% of r²SCAN+rVV10's value.", "zero_point_term_to_add_eV": {"r²SCAN+rVV10": 0.01}}, {"quantity": "reaction energy", "definition": "The energy of the products apart less that of the surface before the step. It's negative where the step releases energy. The surface after was relaxed from this path's end, and may not be in its lowest form.", "eV": {"r²SCAN+rVV10": 0.2, "CCSD(T) on a cluster": 0.27, "HSE06-D3(BJ)": 0.22, "rev-vdW-DF2": 0.16, "RPBE": -0.09, "ωB97M-V": 0.33}, "agreement": "The slab's 4 methods with dispersion agree on the sign, and span 0.17 eV, or 85% of r²SCAN+rVV10's value. RPBE, without dispersion, has the opposite sign to r²SCAN+rVV10.", "zero_point_term_to_add_eV": {"r²SCAN+rVV10": -0.14}}, {"quantity": "reaction energy before anything leaves", "definition": "The energy of the path's end less that of the surface before the step.", "eV": {"r²SCAN+rVV10": 0.17, "CCSD(T) on a cluster": 0.22, "HSE06-D3(BJ)": 0.17, "rev-vdW-DF2": 0.12, "RPBE": -0.06, "ωB97M-V": 0.28}, "agreement": "The slab's 4 methods with dispersion agree on the sign, and span 0.16 eV, or 94% of r²SCAN+rVV10's value. RPBE, without dispersion, has the opposite sign to r²SCAN+rVV10.", "zero_point_term_to_add_eV": {"r²SCAN+rVV10": -0.11}}, {"quantity": "desorption energy of what leaves", "definition": "The energy of the products apart less that of the path's end. It includes the surface's relaxation afterwards, and no barrier to it was searched for.", "eV": {"r²SCAN+rVV10": 0.03, "CCSD(T) on a cluster": 0.05, "HSE06-D3(BJ)": 0.06, "rev-vdW-DF2": 0.04, "RPBE": -0.03, "ωB97M-V": 0.05}, "agreement": "The slab's 4 methods with dispersion agree on the sign, and span 0.03 eV.", "zero_point_term_to_add_eV": {"r²SCAN+rVV10": -0.03}}], "rate_constants": {"about": "log₁₀ of rates in s⁻¹ over one saddle at one site, by harmonic transition-state theory. Each takes its method's energies, and r²SCAN+rVV10's quantum vibrations of the atoms that the zero-point terms cover, with those under 50 cm⁻¹ raised to that. The spread is that of the methods with dispersion. It isn't the whole error, since tunnelling, other paths, anharmonic motion and the other atoms' entropy are left out. None is given where a barrier is too low for the theory, or from a molecule that the method binds by under 3kT. They haven't been checked against measurements, and aren't rates of growth or etching.", "tables": [{"of": "From the surface before the step over the saddle.", "rates": [{"celsius": 400, "log10_per_second": {"r²SCAN+rVV10": -6.4, "CCSD(T) on a cluster": -8.7, "HSE06-D3(BJ)": -6.0, "rev-vdW-DF2": -5.5, "RPBE": -5.2, "ωB97M-V": -8.5}, "spread_in_decades": 3.2}, {"celsius": 600, "log10_per_second": {"r²SCAN+rVV10": -1.9, "CCSD(T) on a cluster": -3.7, "HSE06-D3(BJ)": -1.5, "rev-vdW-DF2": -1.2, "RPBE": -0.9, "ωB97M-V": -3.5}, "spread_in_decades": 2.5}, {"celsius": 800, "log10_per_second": {"r²SCAN+rVV10": 1.0, "CCSD(T) on a cluster": -0.5, "HSE06-D3(BJ)": 1.3, "rev-vdW-DF2": 1.6, "RPBE": 1.8, "ωB97M-V": -0.3}, "spread_in_decades": 2.1}, {"celsius": 1000, "log10_per_second": {"r²SCAN+rVV10": 3.0, "CCSD(T) on a cluster": 1.7, "HSE06-D3(BJ)": 3.2, "rev-vdW-DF2": 3.4, "RPBE": 3.6, "ωB97M-V": 1.9}, "spread_in_decades": 1.7}]}]}, "states": {"about": "All of these are r²SCAN+rVV10's, unless a key names another method. An atom's number is its place in the cell, and a bonded neighbour is any atom within about 1.3 times the sum of the covalent radii, which at a saddle can be a mere contact. Energies count from the surface before the step, with any arriving gas far away. An imaginary wavenumber is from DFT's curvature along a direction that the optimiser's model gave, so its size is a lower limit. Stiff vibrations are the harmonic ones above 1300 cm⁻¹, of the atoms around the reacting bonds alone. Bader's charges are left out where their basins were doubtful, and on a slab with covalent bonds between like atoms, where their signs can mislead. Löwdin's are on another scale, and are too positive by the electrons that their orbitals miss, as their mean shows. A slab's gap and edges are those of the whole thin slab at its k-points, surface states and underside included, so they aren't the material's own. Those points omit Γ, so they can overstate even the slab's gap, and serve only to compare states. Where a molecule has no bound empty level, its LUMO is a state of its box. The dipole is the whole cell's, and is positive where its positive end is on top.", "in_order": [{"state": "the surface before the step", "is": "a minimum", "energy_eV": 0.0, "lengths_Å": {"H161–H162": 2.22, "Si11–H161": 1.49, "Si12–H162": 1.49, "Si11–Si12": 4.11}, "stiff_vibrations_per_cm": [2162, 2163, 2194, 2211], "bonded_neighbours_Å": {"Si11": "H161 1.49, H145 1.49, Si27 2.35, Si23 2.35", "Si12": "H162 1.49, H146 1.49, Si24 2.35, Si28 2.35", "H161": "Si11 1.49", "H162": "Si12 1.49"}, "loewdin_charges_e": {"Si11": 0.27, "Si12": 0.27, "H161": -0.06, "H162": -0.06, "mean of all atoms": 0.04}, "gap_eV": {"r²SCAN+rVV10": 1.98, "HSE06-D3(BJ)": 2.44}, "band_edges_from_the_vacuum_eV": {"r²SCAN+rVV10": {"highest_filled": -5.37, "lowest_empty": -3.4}, "HSE06-D3(BJ)": {"highest_filled": -5.63, "lowest_empty": -3.19}}, "dipole_e_Å": 0.21}, {"state": "the path's start", "is": "a minimum", "energy_eV": 0.0, "lengths_Å": {"H161–H162": 2.23, "Si11–H161": 1.49, "Si12–H162": 1.49, "Si11–Si12": 4.11}}, {"state": "the saddle", "is": "a saddle", "energy_eV": 2.71, "lengths_Å": {"H161–H162": 0.88, "Si11–H161": 1.78, "Si12–H162": 2.23, "Si11–Si12": 3.13}, "angles_deg": {"Si11–H161–H162": 74, "Si12–H162–H161": 180}, "imaginary_wavenumber_per_cm": 1045, "stiff_vibrations_per_cm": [1439, 2017, 2076, 2363], "bonded_neighbours_Å": {"Si11": "H145 1.51, H162 1.75, H161 1.78, Si27 2.33, Si23 2.33", "Si12": "H146 1.51, Si24 2.34, Si28 2.34", "H161": "H162 0.88, Si11 1.78", "H162": "H161 0.88, Si11 1.75"}, "loewdin_charges_e": {"Si11": 0.43, "Si12": -0.13, "H161": 0.05, "H162": 0.13, "mean of all atoms": 0.04}, "gap_eV": {"r²SCAN+rVV10": 1.62, "HSE06-D3(BJ)": 2.04}, "dipole_e_Å": 0.32}, {"state": "the path's end", "is": "a minimum", "energy_eV": 0.17, "lengths_Å": {"H161–H162": 0.74, "Si11–H161": 3.89, "Si12–H162": 3.54, "Si11–Si12": 2.41}, "stiff_vibrations_per_cm": [2155, 2163, 4408], "bonded_neighbours_Å": {"Si11": "H145 1.49, Si27 2.36, Si23 2.36, Si12 2.41", "Si12": "H146 1.49, Si28 2.36, Si24 2.36, Si11 2.41", "H161": "H162 0.74", "H162": "H161 0.74"}, "loewdin_charges_e": {"Si11": 0.15, "Si12": 0.15, "H161": 0.05, "H162": 0.02, "mean of all atoms": 0.04}, "gap_eV": {"r²SCAN+rVV10": 1.97, "HSE06-D3(BJ)": 2.43}, "dipole_e_Å": 0.22}, {"state": "the surface after the step", "is": "a minimum", "lengths_Å": {"Si11–Si12": 2.41}, "stiff_vibrations_per_cm": [2154, 2161], "bonded_neighbours_Å": {"Si11": "H145 1.49, Si27 2.36, Si23 2.36, Si12 2.41", "Si12": "H146 1.49, Si24 2.36, Si28 2.36, Si11 2.41"}, "loewdin_charges_e": {"Si11": 0.15, "Si12": 0.15, "mean of all atoms": 0.04}, "gap_eV": {"r²SCAN+rVV10": 1.98, "HSE06-D3(BJ)": 2.43}, "band_edges_from_the_vacuum_eV": {"r²SCAN+rVV10": {"highest_filled": -5.37, "lowest_empty": -3.4}, "HSE06-D3(BJ)": {"highest_filled": -5.62, "lowest_empty": -3.19}}, "dipole_e_Å": 0.21}, {"state": "the leaving gas", "is": "a molecule of H₂", "lengths_Å": {"H161–H162": 0.74}, "stiff_vibrations_per_cm": [4432], "bonded_neighbours_Å": {"H161": "H162 0.74", "H162": "H161 0.74"}, "loewdin_charges_e": {"H161": 0.04, "H162": 0.04, "mean of all atoms": 0.04}, "homo_lumo_gap_eV": {"r²SCAN+rVV10": 10.91, "HSE06-D3(BJ)": 11.49}}]}, "structures": {"about": "Positions in Å of the reacting groups and the atoms that hold them, with the vacuum along +z. The slab is periodic in its plane, so two bonded atoms may be printed a cell apart. The minima and saddles are r²SCAN+rVV10's.", "the path's start": "Si11 7.54 7.69 15.10; Si12 11.66 7.69 15.10; Si23 7.75 5.76 13.78; Si24 11.47 5.76 13.77; Si27 7.75 9.62 13.78; Si28 11.47 9.62 13.77; H145 6.16 7.69 15.66; H146 13.03 7.69 15.69; H161 8.47 7.69 16.26; H162 10.70 7.69 16.24", "the saddle": "Si11 7.70 7.69 14.95; Si12 10.82 7.69 15.05; Si23 7.79 5.70 13.73; Si24 11.44 5.81 13.80; Si27 7.79 9.67 13.73; Si28 11.44 9.57 13.80; H145 6.35 7.69 15.63; H146 11.65 7.69 16.32; H161 8.16 7.69 16.66; H162 8.91 7.69 16.21", "the path's end": "Si11 8.41 7.69 14.99; Si12 10.81 7.69 14.99; Si23 7.80 5.77 13.77; Si24 11.42 5.77 13.77; Si27 7.80 9.61 13.77; Si28 11.42 9.61 13.77; H145 7.87 7.70 16.38; H146 11.35 7.70 16.38; H161 9.30 5.76 18.25; H162 9.92 5.82 17.86"}, "run_times": ["relaxations with the learned potential PET-MAD and D3(BJ) (162 atoms): 34 s on 8 vCPUs (AMD EPYC).", "search for the step's paths with the learned potential PET-MAD and D3(BJ) (162 atoms): 927 s on 16 vCPUs (Intel Xeon).", "r²SCAN+rVV10 relaxation in our DFT code, with the learned potential PET-MAD choosing the steps, 2 runs (160 to 162 atoms): 50 to 54 s each on 16 vCPUs (AMD EPYC).", "r²SCAN+rVV10 single point in our DFT code, with a search for lower electronic states, 6 runs (160 to 162 atoms): 95 to 243 s each on 16 vCPUs (AMD EPYC).", "r²SCAN+rVV10 search for saddles and their ends in our DFT code, with the learned potential PET-MAD choosing the steps (162 atoms): 1,736 s on 16 vCPUs (AMD EPYC).", "r²SCAN+rVV10 relaxation of a molecule in our DFT code, with the learned potential PET-MAD choosing the steps (2 atoms): 13 s on 8 vCPUs (AMD EPYC).", "r²SCAN+rVV10 single point of a molecule in our DFT code, with a search for lower electronic states (2 atoms): 13 s on 8 vCPUs (AMD EPYC).", "rev-vdW-DF2 single point of a molecule in our DFT code, with a search for lower electronic states (2 atoms): 9 s on 8 vCPUs (AMD EPYC).", "RPBE single point of a molecule in our DFT code, with a search for lower electronic states (2 atoms): 6 s on 8 vCPUs (AMD EPYC).", "HSE06-D3(BJ) single point of a molecule in our DFT code, with a search for lower electronic states (2 atoms): 8 s on 8 vCPUs (AMD EPYC).", "ωB97M-V single point of a molecule in our DFT code, with a search for lower electronic states (2 atoms): 25 s on 8 vCPUs (AMD EPYC).", "rev-vdW-DF2 single point in our DFT code, with a search for lower electronic states (162 atoms): 55 s on 16 vCPUs (AMD EPYC).", "RPBE single point in our DFT code, with a search for lower electronic states (162 atoms): 45 s on 16 vCPUs (AMD EPYC).", "HSE06-D3(BJ) single point in our DFT code, with a search for lower electronic states (162 atoms): 20 s on one H200.", "ωB97M-V single point in our DFT code, with a search for lower electronic states (162 atoms): 61 s on one H100.", "rev-vdW-DF2 single points on 3 structures in our DFT code, with a search for lower electronic states (162 atoms): 214 s on 16 vCPUs (AMD EPYC).", "RPBE single points on 3 structures in our DFT code, with a search for lower electronic states (162 atoms): 167 s on 16 vCPUs (AMD EPYC).", "HSE06-D3(BJ) single points on 3 structures in our DFT code, with a search for lower electronic states (162 atoms): 59 s on one H200.", "ωB97M-V single points on 3 structures in our DFT code, with a search for lower electronic states (162 atoms): 175 s on one H200.", "r²SCAN+rVV10 force constants by finite differences in our DFT code, 4 runs (160 to 162 atoms): 500 to 724 s each on 16 vCPUs (AMD EPYC).", "r²SCAN+rVV10 force constants by finite differences in our DFT code (2 atoms): 18 s on 8 vCPUs (AMD EPYC).", "single points of a molecule or a capped cluster in HSE06-D3(BJ), ωB97M-V, r²SCAN+rVV10, in a triple-zeta basis, in our DFT code, 5 runs (2 to 25 atoms): 5 to 67 s each on 8 vCPUs (AMD EPYC, Intel Xeon).", "CCSD(T) of a molecule or a capped cluster in a triple-zeta basis, with MP2 in a quadruple-zeta one, in our DFT code, 4 runs (23 to 25 atoms): 87 to 127 s each on 32 vCPUs (AMD EPYC).", "CCSD(T) of a molecule or a capped cluster in a triple-zeta basis, with MP2 in a quadruple-zeta one, in our DFT code (2 atoms): 4 s on 8 vCPUs (AMD EPYC)."]}